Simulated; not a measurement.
{"formula": "CaTe", "space_group": "Fm-3m", "property": "relaxed structure and ground state", "method": {"name": "PBE", "program": "dft", "in_general": "The crystal is relaxed with density functional theory in a plane-wave PAW code, using PBE, a GGA functional, with spin. DFT starts from a learned potential's guess (PET-MAD or PET-OMat) where that lies near the starting structure, and from the starting structure too where the guess goes far. A few collinear magnetic orders are tried wherever a moment survives, and the relaxation keeps the starting symmetry unless such an order lowers it. All this is at 0 K, for perfectly ordered crystals, without zero-point energy, spin–orbit coupling, a Hubbard U or long-range dispersion forces.", "caveats": ["Spin–orbit coupling, which is left out, may narrow this gap. In our tests on 257 tellurides, pooled over methods from PBE and r²SCAN to hybrids and G₀W₀, it took 0.2 eV off the gap in the median, and up to 0.6."]}, "values": {"volume_Å3_per_atom": 32.72, "density_g_per_cm3": 4.26, "formation_energy_eV_per_atom": -1.656, "band_gap_eV": 1.57, "least_direct_gap_eV": 2.63, "magnetic_order": "none"}, "structure": {"cell": {"a": 6.397}, "sites": [["Ca", "4a", 0, 0, 0], ["Te", "4b", 0.5, 0.5, 0.5]], "relaxed_in": "PBE", "starting_structure": "a measured one from the Crystallography Open Database", "before_relaxation": {"space_group": "Fm-3m", "cell": {"a": 6.345}, "sites": [["Ca", "4a", 0, 0, 0], ["Te", "4b", 0.5, 0.5, 0.5]]}}, "measured": ["Measured at an unlisted temperature: a = 6.345 Å (Wyckoff, Crystal Structures, volume 1, 1963; COD 9008608). The relaxed volume is 2.5% larger."], "notes_on_the_results": {"notes": ["Relaxed CaTe: space group Fm-3m, 2 atoms in the primitive cell, 32.72 Å³ per atom, 4.26 g/cm³", "Neighbours: Ca has 6 Te at 3.20 Å [CaTe₆ octahedron]. Te has 6 Ca at 3.20 Å.", "Formation energy: −1.656 eV per atom, from fcc Ca (space group Fm-3m) and trigonal Te (space group P3_121).", "Magnetism: no moments survive from a start with parallel spins.", "Band gap (PBE): 1.57 eV, indirect, from Γ to X. The least direct gap is 2.63 eV, at X. Spin–orbit coupling, which is left out, may narrow this gap. In our tests on 257 tellurides, pooled over methods from PBE and r²SCAN to hybrids and G₀W₀, it took 0.2 eV off the gap in the median, and up to 0.6."]}, "run_times": {"this_calculation": ["PBE single point, 2 runs (2 atoms): 1 s (5×5×5 k-mesh, spin-polarised) and 1 s (8×8×8 k-mesh) on 4 vCPUs (AMD EPYC).", "PBE relaxation (2 atoms, 5×5×5 k-mesh, 3 steps): 1 s on 4 vCPUs (AMD EPYC).", "PBE single point with band energies, 4 runs (2 atoms, 5×5×5 k-mesh): from 1 s (bands at 47 k-points) to 1 s (bands at 4 k-points) on 4 vCPUs (AMD EPYC), summing to 4 s.", "Together these used 28 vCPU-seconds."]}}